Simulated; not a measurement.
{"formula": "SrS3", "space_group": "Aea2", "property": "surface energy and band edges", "of": {"face": "(0 1 1)", "terminations": ["2 S, with Sr at 0.17 Å beneath it as cut", "S, with Sr at 1.64 Å beneath it as cut"]}, "method": {"name": "r²SCAN+rVV10 on a slab", "program": "dft"}, "notes": ["The cut breaks 13.6 Sr–S (3.03 to 3.29 Å) bonds per nm², for the two new faces together.", "The slab's two sides differ, so its energy and stress are their means, and any pair of numbers is in the order of the terminations.", "The slab is bare and stoichiometric. A learned potential (PET-OMat) chose its cut.", "The remaining notes are on the crystal's structure and ground state.", "A real form can lie above another if it is made at high pressure or temperature. DFT can also misrank two forms, as r²SCAN puts rutile above anatase, and hcp Co above bcc.", "The gap in r²SCAN+rVV10 is typically 20 to 30% too narrow, by our tests."], "caution": "Some of these results are doubtful; see the notes after them.", "structure": {"cell": {"a": 6.825, "b": 8.121, "c": 7.088}, "sites": [["Sr", "4a", 0, 0, 0], ["S", "4a", 0, 0, 0.4635], ["S", "8b", 0.1394, 0.1673, 0.6405]], "relaxed_in": "r²SCAN+rVV10", "starting_structure": "a calculated one from the Materials Project", "slab": {"atoms": 32, "thickness_A": 21.4, "surface_cell": {"a": 5.39, "b": 6.83, "gamma": 90.0}}}, "values": {"mean_surface_energy_J_per_m2": null, "ionisation_energy_eV": null, "electron_affinity_eV": null}, "ground_state": {"method": "r²SCAN+rVV10", "program": "dft", "energy_above_hull_meV_per_atom": 22, "magnetic_order": "none"}, "notes_on_the_results": {"notes": ["As cut, the slab has an electric field inside, from a polar cut or from charge that passes between its sides, and it wasn't relaxed. Another termination of this face needn't have one. Such a field tilts a slab's levels, and makes its energy depend on its thickness. So its figures are unreliable, and none is given as a value.", "The remaining notes are on the crystal's structure and ground state.", "Another structure of this formula, one built by analogy with a form of BaS₃, in space group P-42_1m, lies 10 meV per atom below the crystal."], "on_the_method": {"known_error": "None applies, since it gives no value."}}, "run_times": {"this_property": ["The learned potential PET-OMat, first guess at the structure, which DFT may not use (8 atoms): 5 s on 4 vCPUs (AMD EPYC).", "The learned potential PET-OMat, screening and relaxations of candidate slabs, 3 runs (at most 128 atoms): from 45 s (1 face) to 3.9 min (12 faces) on 16 vCPUs (AMD EPYC), summing to 6.7 min.", "r²SCAN+rVV10 relaxation in a fixed cell, 7 runs (cell with vacuum): from 8 s (16 atoms, 9 k-points, 6 steps) to 2.2 min (24 atoms, 42 k-points, 16 steps) on 16 vCPUs (AMD EPYC), summing to 5.4 min.", "r²SCAN+rVV10 single point, 7 runs: from 7 s (8 atoms, 54 k-points) to 27 s (24 atoms, 9 k-points, cell with vacuum) on 4 vCPUs (AMD EPYC), summing to 1.9 min.", "r²SCAN+rVV10 single point, 10 runs: from 10 s (24 atoms, 12 k-points, cell with vacuum) to 1.8 min (32 atoms, 88 k-points, cell with vacuum) on 16 vCPUs (AMD EPYC), summing to 7.1 min.", "r²SCAN+rVV10 single point with band energies, 2 runs (cell with vacuum): 26 s (24 atoms, 16 k-points, bands at 38 k-points) and 51 s (40 atoms, 9 k-points, bands at 16 k-points) on 16 vCPUs (AMD EPYC).", "r²SCAN+rVV10 single point with band energies, 2 runs (8 atoms, bands at 1 k-point): 6 s (45 k-points) and 9 s (108 k-points) on 4 vCPUs (AMD EPYC).", "HSE06 single point with band energies (8 atoms, 108 k-points, bands at 2 k-points): 21 s on 16 vCPUs (Intel Xeon).", "HSE06 single point, 3 runs (cell with vacuum): from 20 s (24 atoms, 4 k-points) to 79 s (24 atoms, 12 k-points) on 16 vCPUs (AMD EPYC), summing to 2.0 min.", "Together these used 6.2 vCPU-hours.", "These runs were for 4 cuts of its faces together."]}}